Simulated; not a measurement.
{"formula": "C11H10F3IN2O3S", "space_group": "P-1", "property": "orbital make-up of the electronic states", "method": {"name": "r²SCAN+rVV10, with Löwdin's projections of the states", "program": "our DFT code", "known_error": "In our tests on 61 crystals, our DFT code and VASP agreed within 0.05 eV on a centre and 1 point on a share nine times in ten, but another choice of orbitals often changes a share by 10 to 60% of itself, and typically moves a centre by 0.1 eV, or by 0.3 for an early metal's d and 0.7 for a metal's p."}, "notes": ["Our DFT code projects the states on free atoms' orbitals, made orthogonal by Löwdin's method, and our own script averages over energy, so counts and shares are approximate.", "A shell's centre is the mean energy of the middle 80% of its filled states, over all its element's atoms, and its marks are the means around their 10% and 90% points. Its count includes its share of the bonds, so a formally empty shell has one too.", "Energies are from the valence-band top, and states are counted down to −12 eV. A shell may have gaps between its marks, so its centre is a mean and needn't be a level. Weight in a distant band can pull a mark far out, and the centre too.", "The shares of the highest filled and the lowest empty state are means over any states that are degenerate with them. Those within 0.3 eV can differ, since a flatter band nearby can outweigh that state.", "The rest of the states lies in shells that aren't named, such as most elements' outer s, or in no orbital, as between the atoms.", "These states are calculated without spin–orbit coupling, which would split I 5p.", "The remaining notes are on the crystal's structure and ground state.", "In a crystal of molecules, the gap in r²SCAN+rVV10 was typically 35 to 45% narrower than by G₀W₀ in our tests.", "With spin–orbit coupling a gap in r²SCAN+rVV10 is usually too narrow, so it needn't be nearer the real one than the gap without."], "caution": "Some of these results are doubtful; see the notes after them.", "values": {"filled_shells": {"C 2p": {"electrons_per_atom": 2.7, "centre_eV": -4.9, "lower_mark_eV": -9.9, "upper_mark_eV": -1.2}, "H 1s": {"electrons_per_atom": 0.7, "centre_eV": -5.72, "lower_mark_eV": -10.0, "upper_mark_eV": -3.0}, "O 2p": {"electrons_per_atom": 4.9, "centre_eV": -2.57, "lower_mark_eV": -6.1, "upper_mark_eV": -0.4}, "N 2p": {"electrons_per_atom": 3.4, "centre_eV": -4.9, "lower_mark_eV": -10.2, "upper_mark_eV": -1.3}, "S 3p": {"electrons_per_atom": 1.4, "centre_eV": -5.88, "lower_mark_eV": -9.8, "upper_mark_eV": -4.2}, "I 5p": {"electrons_per_atom": 4.6, "centre_eV": -1.02, "lower_mark_eV": -4.8, "upper_mark_eV": -0.1}, "F 2p": {"electrons_per_atom": 5.1, "centre_eV": -5.84, "lower_mark_eV": -9.3, "upper_mark_eV": -4.0}}, "shares_within_0.3_eV_of_the_valence_band_top_percent": {"O 2p": 61, "I 5p": 32, "C 2p": 5, "N 2p": 1, "the rest": 1}, "shares_within_0.3_eV_of_the_conduction_band_bottom_percent": {"C 2p": 69, "N 2p": 23, "I 5p": 2, "the rest": 5}, "shares_of_the_highest_filled_state_percent": {"I 5p": 79, "C 2p": 15, "O 2p": 5, "N 2p": 1, "the rest": 1}, "shares_of_the_lowest_empty_state_percent": {"C 2p": 70, "N 2p": 23, "I 5p": 1, "the rest": 5}}, "structure": {"cell": {"a": 6.77, "b": 10.523, "c": 10.705, "alpha": 93.28, "beta": 106.4, "gamma": 103.13}, "sites": [["C", "2i", 0.0041, 0.2344, 0.2156], ["C", "2i", 0.0475, 0.8192, 0.0129], ["C", "2i", 0.0529, 0.3108, 0.9837], ["C", "2i", 0.0711, 0.8583, 0.8951], ["C", "2i", 0.1257, 0.3982, 0.098], ["C", "2i", 0.1725, 0.1545, 0.6616], ["C", "2i", 0.3665, 0.6167, 0.6944], ["C", "2i", 0.412, 0.7854, 0.5646], ["C", "2i", 0.4499, 0.7058, 0.8079], ["C", "2i", 0.4837, 0.1612, 0.2021], ["C", "2i", 0.4992, 0.8789, 0.6746], ["H", "2i", 0.0111, 0.7896, 0.6899], ["H", "2i", 0.0774, 0.344, 0.8941], ["H", "2i", 0.1079, 0.8883, 0.1019], ["H", "2i", 0.1518, 0.958, 0.8886], ["H", "2i", 0.211, 0.4999, 0.1033], ["H", "2i", 0.3169, 0.5116, 0.6965], ["H", "2i", 0.3936, 0.809, 0.4653], ["H", "2i", 0.4225, 0.0903, 0.1142], ["H", "2i", 0.4628, 0.6714, 0.9027], ["H", "2i", 0.4507, 0.018, 0.3357], ["O", "2i", 0.3927, 0.1377, 0.8983], ["O", "2i", 0.4172, 0.8043, 0.262], ["O", "2i", 0.4294, 0.3564, 0.8269], ["N", "2i", 0.0984, 0.3595, 0.2105], ["N", "2i", 0.3469, 0.6577, 0.5762], ["S", "2i", 0.4236, 0.219, 0.7969], ["I", "2i", 0.2173, 0.5097, 0.3936], ["F", "2i", 0.0036, 0.1732, 0.695], ["F", "2i", 0.1401, 0.0245, 0.6295], ["F", "2i", 0.1778, 0.2128, 0.554]], "relaxed_in": "r²SCAN+rVV10", "starting_structure": "a measured one from the Crystallography Open Database"}, "ground_state": {"method": "r²SCAN+rVV10", "program": "our DFT code", "energy_above_hull_meV_per_atom": 313, "magnetic_order": "none"}, "notes_on_the_results": {"notes": ["What a shell has below the lowest energy that is counted, as in the 2s bands of N, O and F, is left out, so its count can be short. That limit may run through a band here, so the marks and centres of N 2p may depend on it."]}, "run_times": {"this_property": ["Our DFT code, r²SCAN+rVV10 single point with density of states (62 atoms, 36 k-points, 324-point k-mesh for the density of states): 6.7 min on 16 vCPUs (Intel Xeon)."]}}